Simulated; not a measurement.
{"material": "amorphous Ta₆₄Zr₂₀Ti₁₆ oxide", "nominal_atomic_percent": {"O": 69.88, "Ta": 19.28, "Ti": 4.82, "Zr": 6.02}, "how_its_cells_were_made": "The learned potential PET-MAD-S 1.6 cooled 6 melts of about 102 atoms (starting temperature 3900 to 4500 K) at 86 to 99 K/ps, with its pressure corrected to DFT's, to 45% of their starting temperature, and then to 300 K in a few ps. VASP, in r²SCAN+rVV10 without spin, then relaxed each glass's atoms and volume at 0 K. Springs kept the hot anions from pairing. So fast a quench leaves more disorder than a real glass has, and the composition may really crystallise or unmix.", "cell": "Number 5 of 6. One cell's values scatter about the glass's.", "atoms_in_the_cell": {"O": 72, "Ta": 20, "Ti": 5, "Zr": 6}, "structure": {"method": "A learned potential's quench, last relaxed in r²SCAN+rVV10 by our DFT code.", "cubic_cell_side_angstrom": 11.082, "positions_angstrom": {"O": [[5.93, 0.32, 3.97], [2.38, 8.71, 2.18], [1.29, 6.25, 8.87], [10.9, 7.21, 6.78], [3.14, 5.21, 5.66], [3.14, 6.33, 2.28], [4.0, 9.5, 3.92], [5.65, 2.41, 10.2], [10.07, 4.2, 8.93], [5.79, 1.93, 1.8], [5.87, 7.46, 9.32], [3.36, 1.78, 7.95], [2.06, 7.8, 5.32], [0.81, 4.29, 0.31], [9.42, 2.07, 2.48], [7.29, 2.91, 3.92], [3.79, 5.21, 10.5], [1.33, 1.12, 0.06], [8.02, 5.16, 2.52], [10.69, 4.56, 2.57], [9.59, 3.94, 5.03], [8.71, 9.63, 10.81], [6.16, 4.83, 0.35], [8.6, 5.48, 7.05], [4.89, 4.02, 2.62], [10.57, 10.52, 1.31], [8.51, 8.07, 8.47], [1.7, 6.58, 0.1], [6.1, 5.1, 8.44], [8.46, 0.31, 5.36], [10.37, 7.72, 0.69], [3.74, 0.61, 10.01], [9.41, 10.55, 8.18], [0.64, 4.73, 6.69], [5.37, 2.96, 7.56], [5.91, 9.93, 6.08], [4.81, 6.76, 3.94], [8.36, 10.25, 2.84], [1.19, 9.42, 0.02], [5.39, 10.4, 8.9], [2.11, 4.36, 3.22], [1.78, 8.46, 7.87], [9.91, 1.51, 10.15], [1.1, 1.14, 2.63], [7.06, 1.11, 7.93], [3.62, 9.89, 6.8], [7.72, 7.45, 0.84], [9.03, 4.01, 0.38], [0.09, 9.59, 3.56], [3.44, 8.67, 9.86], [0.97, 11.07, 8.76], [1.29, 3.08, 9.35], [0.52, 7.0, 2.77], [2.33, 11.04, 5.16], [11.01, 1.28, 4.79], [10.75, 8.61, 9.32], [3.59, 10.78, 1.22], [4.63, 1.59, 5.62], [2.21, 2.71, 5.77], [0.02, 9.96, 6.36], [3.88, 7.0, 7.7], [9.74, 2.34, 7.2], [5.02, 8.5, 1.0], [8.41, 6.12, 9.96], [4.9, 3.83, 4.97], [6.34, 8.7, 3.16], [3.47, 1.66, 3.31], [3.11, 4.57, 8.14], [3.32, 2.83, 0.67], [6.16, 10.63, 0.28], [8.68, 8.69, 5.76], [6.46, 7.45, 6.82]], "Ta": [[7.39, 6.49, 8.09], [2.07, 4.86, 9.89], [2.69, 1.26, 1.57], [9.89, 8.67, 7.17], [1.2, 5.5, 1.98], [3.84, 5.14, 3.8], [5.58, 2.31, 3.76], [7.79, 5.53, 0.67], [1.65, 8.09, 9.85], [5.27, 1.42, 8.72], [0.53, 8.79, 1.94], [2.07, 1.28, 9.36], [4.17, 8.1, 2.65], [8.69, 0.8, 7.13], [4.42, 10.84, 5.17], [10.41, 3.27, 10.44], [3.78, 3.39, 6.58], [1.78, 9.4, 6.19], [10.0, 4.21, 6.87], [9.1, 3.74, 3.24]], "Ti": [[1.63, 1.55, 4.49], [4.57, 10.06, 10.83], [9.19, 7.91, 10.42], [4.71, 6.02, 9.04], [5.15, 3.23, 0.79]], "Zr": [[10.56, 10.63, 10.35], [7.37, 9.72, 4.59], [1.88, 6.38, 6.84], [5.12, 8.75, 7.74], [10.15, 0.29, 3.16], [7.16, 9.34, 1.39]]}}, "density": {"method": "The volume that VASP's r²SCAN+rVV10 gave after the learned potential's quench.", "known_error": "It was 4% from the measured density (root mean square) in 45 oxide glasses and dense films.", "g_per_cm3": 6.78}, "thermal_conductivity": {"method": "Calculated by the harmonic theory of Allen and Feldman, in r²SCAN+rVV10 without spin, by our plane-wave PAW DFT code. That relaxed the cell's atoms again at its volume, to 0.003 eV/Å, and found its force constants by perturbation theory, at 500 eV and Γ. They were interpolated to 4×4×4 wavevectors, with the long-ranged forces of the Born charges. A mode's diffusivity sums its couplings to the others by the heat flux, and we gave that sum's delta function a Gaussian's standard deviation of 1.1 meV, which is four spacings of the lower half of the modes. The modes have Bose–Einstein statistics, and the structure is frozen at every temperature. Anharmonicity, the long free paths of sound waves, any electrons' heat and a film's interfaces are left out.", "known_error": "It usually reads low, and it failed its check on films. For about 55 bulk oxide glasses at room temperature, it gave a median 0.8 of the measured value, and 0.65 to 1.1 for eight in ten. About a quarter of those were measured as diffusivities, which we multiplied by our own heat capacities. For 19 oxide and nitride films the median was 0.8 too, but that range was 0.5 to 1.6, and it predicted the changes between one laboratory's films no better than assuming none. In–Zn and In–Ga–Zn oxides read 0.45 to 0.75, and no oxide of Hf or Zr could be checked. Other temperatures are nearly unchecked, and the cold values can be much lower still, as Si₃N₄'s was at 100 K.", "at_300_k_w_per_m_k": 0.732, "along_x_y_and_z_at_300_k_w_per_m_k": [0.762, 0.736, 0.699], "by_temperature_w_per_m_k": {"100 K": 0.365, "150 K": 0.504, "200 K": 0.605, "250 K": 0.678, "300 K": 0.732, "400 K": 0.802, "500 K": 0.843, "600 K": 0.867}}, "dielectric_response": {"method": "Perturbation theory in r²SCAN+rVV10 by our DFT code, on a shifted 2×2×2 mesh, with the ions' part from the harmonic modes at Γ. One soft mode can dominate that part in a cell.", "known_error": "These weren't themselves checked against measurements. In 356 oxide cells both constants were a median 2% above those of a method in VASP, whose static constant erred by about 25% against measured oxides. That one was 1.6 to 1.8 times too high for five of nine films with much La or Zr, and only 0.4 to 0.6 of the four highest measured constants, those of Nb₂O₅, SrTa₂O₆, LaLuO₃ and a bismuth borate.", "electronic_dielectric_constant": 4.43, "static_dielectric_constant": 18.3, "mean_born_charges_e": {"O": -2.41, "Ta": 5.88, "Ti": 4.6, "Zr": 5.48}}, "run_times": ["r²SCAN+rVV10 relaxation, perturbation theory with a field and Allen–Feldman sums in our DFT code (103 atoms): 733 s on 16 vCPUs (AMD EPYC)."]}